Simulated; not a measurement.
{"series": "Displacing an atom A, bonded to 6 X, in crystals AX2 of the 2H structure, with the kick's direction fixed (about 3° off [−1 0 1 0], 38° from pointing at a bonded neighbour)", "what_changes": "the crystal", "about": "These values are gathered from the members' own records, and the series may have further members that aren't given here. A pair of members is compared in the methods that have both. The methods disagree on it if two put it in opposite orders, each by more than any stated margin, and it's otherwise too close to tell if one is within that margin. Signs are counted likewise. A percentage is null where the mean size is within the margin. Agreement between methods doesn't show that they're right.", "quantities": [{"quantity": "the threshold displacement energy for any lasting damage, in eV", "methods_and_checks": ["Molecular dynamics in r²SCAN, in VASP, from rest, in cells of about 140 to 200 atoms. The damage may be among any of the crystal's elements, and not only the struck one. In crystals of this sort these thresholds haven't been checked against measurements. In oxides, the same method's least thresholds for O came out 60% and 72% under two measured ones."], "members": [{"member": "Mo in MoS2", "note": "This is the bulk crystal, in which the next layer stops an atom that would leave a monolayer. At 42.8 eV a site of Mo is filled only by an atom of S that is 0.53 bonds from it, and could also be called empty, so the threshold for a vacancy may rest on our rule for an empty site. At 46.9 eV a site of S is filled only by an atom of Mo that is 0.51 bonds from it, and could also be called empty, so the threshold for a vacancy may rest on our rule for an empty site. ", "r²SCAN": 41.0}, {"member": "W in WS2", "note": "In this direction the damage was watched three times as long as in others, since that of one kick had healed, or seemed to change, after the usual time. This is the bulk crystal, in which the next layer stops an atom that would leave a monolayer. At 32.6 eV the total energy drifted by -2.1 eV, or 6% of the kick. At 42.8 eV the total energy drifted by -2.8 eV, or 7% of the kick. At 32.6 eV a site of W is filled only by an atom of S that is 0.52 bonds from it, and could also be called empty, so the threshold for a vacancy may rest on our rule for an empty site. At 35.7 eV a site of W is filled only by an atom of S that is 0.52 bonds from it, and could also be called empty, so the threshold for a vacancy may rest on our rule for an empty site.", "r²SCAN": 31.1}, {"member": "W in WSe2", "note": "This is the bulk crystal, in which the next layer stops an atom that would leave a monolayer.", "r²SCAN": 41.0}]}, {"quantity": "the threshold displacement energy for a vacancy and an interstitial, in eV", "methods_and_checks": ["Molecular dynamics in r²SCAN, in VASP, from rest, in cells of about 140 to 200 atoms. The damage may be among any of the crystal's elements, and not only the struck one. In crystals of this sort these thresholds haven't been checked against measurements. In oxides, the same method's least thresholds for O came out 60% and 72% under two measured ones."], "members": [{"member": "Mo in MoS2", "note": "This is the bulk crystal, in which the next layer stops an atom that would leave a monolayer. At 42.8 eV a site of Mo is filled only by an atom of S that is 0.53 bonds from it, and could also be called empty, so the threshold for a vacancy may rest on our rule for an empty site. At 46.9 eV a site of S is filled only by an atom of Mo that is 0.51 bonds from it, and could also be called empty, so the threshold for a vacancy may rest on our rule for an empty site. ", "r²SCAN": 49.1}, {"member": "W in WS2", "note": "In this direction the damage was watched three times as long as in others, since that of one kick had healed, or seemed to change, after the usual time. This is the bulk crystal, in which the next layer stops an atom that would leave a monolayer. At 32.6 eV the total energy drifted by -2.1 eV, or 6% of the kick. At 42.8 eV the total energy drifted by -2.8 eV, or 7% of the kick. At 32.6 eV a site of W is filled only by an atom of S that is 0.52 bonds from it, and could also be called empty, so the threshold for a vacancy may rest on our rule for an empty site. At 35.7 eV a site of W is filled only by an atom of S that is 0.52 bonds from it, and could also be called empty, so the threshold for a vacancy may rest on our rule for an empty site.", "r²SCAN": 41.0}, {"member": "W in WSe2", "note": "This is the bulk crystal, in which the next layer stops an atom that would leave a monolayer.", "r²SCAN": 41.0}]}, {"quantity": "the energy stored in the relaxed damage that the weakest damaging kick leaves, in eV", "methods_and_checks": ["Single points in VASP, without spin, on the damage that r²SCAN's molecular dynamics left, relaxed in r²SCAN. The members' damage may be of different kinds. These energies haven't been checked against measurements."], "members": [{"member": "Mo in MoS2", "note": "This is the bulk crystal, in which the next layer stops an atom that would leave a monolayer. At 42.8 eV a site of Mo is filled only by an atom of S that is 0.53 bonds from it, and could also be called empty, so the threshold for a vacancy may rest on our rule for an empty site. At 46.9 eV a site of S is filled only by an atom of Mo that is 0.51 bonds from it, and could also be called empty, so the threshold for a vacancy may rest on our rule for an empty site. ", "r²SCAN": 9.2, "PBEsol": 8.83, "RPBE": 8.86, "HSE06": 9.85}, {"member": "W in WS2", "note": "In this direction the damage was watched three times as long as in others, since that of one kick had healed, or seemed to change, after the usual time. This is the bulk crystal, in which the next layer stops an atom that would leave a monolayer. At 32.6 eV the total energy drifted by -2.1 eV, or 6% of the kick. At 42.8 eV the total energy drifted by -2.8 eV, or 7% of the kick. At 32.6 eV a site of W is filled only by an atom of S that is 0.52 bonds from it, and could also be called empty, so the threshold for a vacancy may rest on our rule for an empty site. At 35.7 eV a site of W is filled only by an atom of S that is 0.52 bonds from it, and could also be called empty, so the threshold for a vacancy may rest on our rule for an empty site.", "r²SCAN": 10.14, "PBEsol": 9.72, "RPBE": 9.81, "HSE06": 10.89}, {"member": "W in WSe2", "note": "This is the bulk crystal, in which the next layer stops an atom that would leave a monolayer.", "r²SCAN": 9.27, "PBEsol": 8.8, "RPBE": 9.12, "HSE06": 9.88}], "agreement": {"margin": 0.2, "all methods": {"on_each_member's_sign": {"agree": 3, "disagree": 0}, "on_each_pair's_order": {"agree": 2, "disagree": 0, "too_close_to_tell": 1}}, "PBEsol against r²SCAN": {"on_each_member's_sign": {"agree": 3, "disagree": 0}, "on_each_pair's_order": {"agree": 2, "disagree": 0, "too_close_to_tell": 1}, "mean_difference": -0.42, "mean_absolute_difference_as_percent_of_the_mean_size": 4.4, "mean_absolute_difference_in_changes_between_members_as_percent_of_their_mean_size": 10.6}, "RPBE against r²SCAN": {"on_each_member's_sign": {"agree": 3, "disagree": 0}, "on_each_pair's_order": {"agree": 2, "disagree": 0, "too_close_to_tell": 1}, "mean_difference": -0.273, "mean_absolute_difference_as_percent_of_the_mean_size": 2.9, "mean_absolute_difference_in_changes_between_members_as_percent_of_their_mean_size": 20.2}, "HSE06 against r²SCAN": {"on_each_member's_sign": {"agree": 3, "disagree": 0}, "on_each_pair's_order": {"agree": 2, "disagree": 0, "too_close_to_tell": 1}, "mean_difference": 0.67, "mean_absolute_difference_as_percent_of_the_mean_size": 7.0, "mean_absolute_difference_in_changes_between_members_as_percent_of_their_mean_size": 14.9}}}]}